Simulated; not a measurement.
{"formula": "Y2ScAl3", "space_group": "P4/mmm", "property": "plasma frequency and Fermi velocity", "method": {"name": "r²SCAN", "program": "The DFT code and BoltzTraP2 26.3.1", "known_error": "In our tests on 28 metals, its plasma frequencies missed the measured ones by 13% in the median and were mostly too high, most of all in the magnets Fe and FeSn, at 1.7 and 2.6 times the measured."}, "notes": ["BoltzTraP2 interpolated the bands from 371 irreducible k-points. The sums over the Fermi surface are at 300 K, without spin–orbit coupling. The plasma frequency is Drude's, unscreened. All electrons are taken to have one mean free path λ, which isn't calculated. Correlations that make electrons heavier are left out."], "structure": {"cell": {"a": 3.529, "c": 10.588}, "sites": [["Y", "2g", 0, 0, 0.325], ["Sc", "1a", 0, 0, 0], ["Al", "1d", 0.5, 0.5, 0.5], ["Al", "2h", 0.5, 0.5, 0.1456]], "relaxed_in": "r²SCAN", "starting_structure": "a calculated one from the Alexandria database"}, "values": {"plasma_frequency_eV": 3.43, "rms_fermi_velocity_1e5_m_per_s": 4.94, "resistivity_times_mean_free_path_1e-16_ohm_m2": 22.2, "lowest_plasma_frequency_eV": 2.99, "highest_plasma_frequency_eV": 3.62, "resistivity_times_mean_free_path_along_best_axis_1e-16_ohm_m2": 20.2, "resistivity_times_mean_free_path_along_worst_axis_1e-16_ohm_m2": 27.8}, "ground_state": {"method": "r²SCAN", "program": "dft", "energy_above_hull_meV_per_atom": 41, "magnetic_order": "none"}, "notes_on_the_results": {"notes": ["The plasma frequency is 3.62 eV in the ab plane and 2.99 along c, with a root mean square of 3.43. On their own k-mesh, these sums have 0.40 states per eV and atom at the Fermi level.", "The resistivity times λ is 20.2 × 10⁻¹⁶ Ω m² in the ab plane and 27.8 along c, with a harmonic mean of 22.2.", "The remaining notes are on the crystal's structure and ground state.", "The crystal lies 41 meV per atom above another structure of this formula, one from our own calculations in space group P6_3/mmc."]}, "run_times": {"this_property": ["r²SCAN single point with band energies, 2 runs (6 atoms, 324 k-points): 8 s (bands at 72 k-points) and 10 s (bands at 164 k-points) on 4 vCPUs (AMD EPYC).", "r²SCAN single point with band energies, 3 runs (6 atoms, 324 k-points): from 6 s to 8 s (both of those: bands at 320 k-points) on 16 vCPUs (AMD EPYC), summing to 20 s.", "BoltzTraP2, band interpolation and Boltzmann transport, 3 runs (6 atoms, 5 bands): from 5 s (72 irreducible k-points) to 6 s (371 irreducible k-points) on 4 vCPUs (Intel Xeon), summing to 16 s.", "Together these used 7.6 vCPU-minutes."]}}